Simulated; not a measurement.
{"formula": "K2Th(AsO4)2", "space_group": "P2_1/c", "property": "orbital make-up of the electronic states", "method": {"name": "r²SCAN, with Löwdin's projections of the states", "program": "our DFT code", "known_error": "In our tests on 61 crystals, our DFT code and VASP agreed within 0.05 eV on a centre and 1 point on a share nine times in ten, but another choice of orbitals often changes a share by 10 to 60% of itself, and typically moves a centre by 0.1 eV, or by 0.3 for an early metal's d and 0.7 for a metal's p."}, "notes": ["Our DFT code projects the states on free atoms' orbitals, made orthogonal by Löwdin's method, and our own script averages over energy, so counts and shares are approximate.", "A shell's centre is the mean energy of the middle 80% of its filled states, over all its element's atoms, and its marks are the means around their 10% and 90% points. Its count includes its share of the bonds, so a formally empty shell has one too.", "What a shell has below the lowest energy that is counted, as in the 2s bands of N, O and F, is left out, so its count can be short.", "Energies are from the valence-band top, and states are counted down to −12 eV, or −17 for K 3p and As 4s. A shell may have gaps between its marks, so its centre is a mean and needn't be a level. Weight in a distant band can pull a mark far out, and the centre too.", "The shares of the highest filled and the lowest empty state are means over any states that are degenerate with them. Those within 0.3 eV can differ, since a flatter band nearby can outweigh that state.", "In reality the 5f states of Th are much changed by spin–orbit coupling and by correlation, which are left out, so their figures are only a rough guide.", "The d shell of Th is wide enough to take in part of the neighbours' states, so its weight in the filled states can be too high.", "The f shell of Th is empty in the free atom, so its count is mixed in from other states, and its weight in the filled states depends much on the projection.", "r²SCAN puts the empty f levels of Th too low, so their share of the lowest empty states can be too high.", "These states are calculated without spin–orbit coupling, which would split Th 5f and Th 6d.", "The remaining notes are on the crystal's structure and ground state.", "The gap in r²SCAN is typically 20 to 30% too narrow, by our tests."], "caution": "Some of these results are doubtful; see the notes after them.", "structure": {"cell": {"a": 7.777, "b": 11.412, "c": 9.948, "beta": 116.39}, "sites": [["K", "4e", 0.1443, 0.1258, 0.0433], ["K", "4e", 0.3348, 0.1201, 0.4535], ["Th", "4e", 0.2559, 0.6364, 0.2805], ["As", "4e", 0.0639, 0.6387, 0.8538], ["As", "4e", 0.4664, 0.6324, 0.6409], ["O", "4e", 0.027, 0.0151, 0.7445], ["O", "4e", 0.0413, 0.2403, 0.2492], ["O", "4e", 0.0497, 0.6413, 0.0182], ["O", "4e", 0.2328, 0.6057, 0.5241], ["O", "4e", 0.292, 0.6568, 0.8792], ["O", "4e", 0.4261, 0.022, 0.7362], ["O", "4e", 0.4437, 0.139, 0.9863], ["O", "4e", 0.497, 0.7386, 0.2318]], "relaxed_in": "r²SCAN", "starting_structure": "a measured one from the Crystallography Open Database"}, "values": {"filled_shells": {"K 3p": {"electrons_per_atom": 6.0, "centre_eV": -10.87, "lower_mark_eV": -11.1, "upper_mark_eV": -10.7}, "Th 6d": {"electrons_per_atom": 1.3, "centre_eV": -2.79, "lower_mark_eV": -5.4, "upper_mark_eV": -0.9}, "Th 5f": {"electrons_per_atom": 0.6, "centre_eV": -1.58, "lower_mark_eV": -4.5, "upper_mark_eV": -0.4}, "As 4s": {"electrons_per_atom": 0.5, "centre_eV": -7.43, "lower_mark_eV": -9.6, "upper_mark_eV": -7.2}, "As 4p": {"electrons_per_atom": 1.2, "centre_eV": -4.02, "lower_mark_eV": -4.5, "upper_mark_eV": -3.0}, "O 2p": {"electrons_per_atom": 4.9, "centre_eV": -1.68, "lower_mark_eV": -4.7, "upper_mark_eV": -0.2}}, "shares_within_0.3_eV_of_the_valence_band_top_percent": {"O 2p": 96, "Th 5f": 1, "the rest": 2}, "shares_within_0.3_eV_of_the_conduction_band_bottom_percent": {"O 2p": 17, "As 4s": 16, "Th 5f": 8, "As 4p": 1, "Th 6d": 1, "the rest": 56}, "shares_of_the_highest_filled_state_percent": {"O 2p": 96, "Th 5f": 1, "the rest": 3}, "shares_of_the_lowest_empty_state_percent": {"O 2p": 15, "As 4s": 15, "Th 5f": 4, "As 4p": 1, "Th 6d": 1, "the rest": 64}}, "ground_state": {"method": "r²SCAN", "program": "our DFT code", "energy_above_hull_meV_per_atom": 0, "magnetic_order": "none"}, "notes_on_the_results": {"notes": ["The highest energy at which K 3p holds most of the states is −10.62 eV, and the next band begins 2.80 eV above that.", "The rest of the states lies in shells that aren't named, such as most elements' outer s, or in no orbital, as between the atoms. At the conduction-band bottom it is so large that the named shells are a poor description. Most metals' empty p shells aren't projected on, so their neighbours' counts and shares take in part of that weight."]}, "run_times": {"this_property": ["Our DFT code, r²SCAN single point with density of states (52 atoms, 36 k-points, 280-point k-mesh for the density of states): 3.8 min on 16 vCPUs (AMD EPYC)."]}}